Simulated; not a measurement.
{"formula": "ZnNi2AsO6", "space_group": "P1", "property": "Bader charges", "method": {"name": "r²SCAN+U (U = 2.4 eV on Ni), with Bader's analysis of the density", "program": "our DFT code", "known_error": "In our tests on over 100 crystals, our DFT code's and VASP's mean charges of an element differed by 0.01 e in the median, and by about 0.3 e at most, in perchlorates, where our DFT code's match a calculation with all the electrons."}, "notes": ["Sites are numbered by element in the order of the structure's list, and are given only where an element's atoms differ by 0.05 e or more.", "A Bader charge is not an oxidation state: in a salt it's usually smaller, and in an alloy it also counts how the atoms share the space.", "Our own script averages the atoms' charges, and gives any maximum of the density on a bond between two like atoms of a non-metal or metalloid to those atoms.", "The remaining notes are on the crystal's structure and ground state.", "In our tests on oxides of divalent Mn or Ni, the gap in r²SCAN with a U was mostly too narrow, by up to 1.8 eV.", "r²SCAN+U can choose the wrong magnetic order, or give one to a crystal that really has none."], "values": {"mean_charges_e": {"Zn": 1.4, "Ni": 1.41, "As": 2.82, "O": -1.18}, "charges_of_unlike_sites_e": {"Ni1": 1.46, "Ni2": 1.37, "O1": -1.16, "O2": -1.14, "O3": -1.15, "O4": -1.21, "O5": -1.22, "O6": -1.17}, "mean_basin_volumes_Å3": {"Zn": 8.9, "Ni": 8.1, "As": 6.1, "O": 10.9}}, "structure": {"cell": {"a": 4.888, "b": 4.946, "c": 5.302, "alpha": 116.77, "beta": 90.06, "gamma": 118.56}, "sites": [["Zn", "1a", 0, 0, 0], ["Ni", "1a", 0.213, 0.4283, 0.6292], ["Ni", "1a", 0.7256, 0.4585, 0.1721], ["As", "1a", 0.5263, 0.0507, 0.5714], ["O", "1a", 0.1585, 0.6006, 0.3846], ["O", "1a", 0.3258, 0.2523, 0.8356], ["O", "1a", 0.422, 0.2279, 0.3734], ["O", "1a", 0.6029, 0.9461, 0.845], ["O", "1a", 0.7815, 0.9437, 0.3626], ["O", "1a", 0.9125, 0.5119, 0.8295]], "relaxed_in": "r²SCAN+U (U = 2.4 eV on Ni)", "starting_structure": "a calculated one from the Alexandria database"}, "ground_state": {"method": "r²SCAN+U", "program": "our DFT code", "energy_above_hull_meV_per_atom": 43, "magnetic_order": "antiferromagnetic"}, "run_times": {"this_property": ["Our DFT code, r²SCAN+U single point with Bader charges (20 atoms, 224 k-points, spin-polarised): 90 s on 16 vCPUs (AMD EPYC)."]}}